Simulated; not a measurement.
{"formula": "Ba2NpTiO6", "space_group": "Fm-3m", "property": "band gap", "method": {"name": "HSE06, without phonons or spin–orbit coupling", "program": "dft", "known_error": "We have no test on such magnets, and in our tests on four magnetic dioxides of actinides HSE06 missed the measured gap by 0.3 eV on average."}, "notes": ["Whether the gap is direct is judged in the zone of the magnetic cell, which is twice as large as the crystal's primitive cell and folds its bands.", "Spin–orbit coupling, which is left out, splits a partly filled f shell, and may change this gap markedly.", "The remaining notes are on the crystal's structure and ground state.", "A partly filled 5f shell has several states in r²SCAN, and a calculation can end in one that is up to 0.1 eV per atom above the lowest, with another gap and another ranking of the magnetic orders.", "The ground state's moments on neptunium are the spins alone, without the orbital moments that spin–orbit coupling brings. The real moments on neptunium, and their order, may be quite different, or they may vanish.", "r²SCAN puts the filled 5f levels of neptunium too high and the empty ones too low, so the real gap may be much wider than r²SCAN's, as it was by 1.5 to 2 eV in our tests of three dioxides.", "r²SCAN can choose the wrong magnetic order, or give one to a crystal that really has none."], "values": {"band_gap_eV": 2.8, "gap_type": "direct", "least_direct_gap_eV": 2.8, "band_gap_with_spin_orbit_eV": null}, "structure": {"cell": {"a": 8.401}, "sites": [["Ba", "8c", 0.25, 0.25, 0.25], ["Np", "4a", 0, 0, 0], ["Ti", "4b", 0.5, 0.5, 0.5], ["O", "24e", 0.2641, 0, 0]], "relaxed_in": "r²SCAN", "starting_structure": "a calculated one from the Open Quantum Materials Database"}, "ground_state": {"method": "r²SCAN", "program": "dft", "energy_above_hull_meV_per_atom": 13, "band_gap_eV": 1.29, "band_gap_with_spin_orbit_eV": 1.12, "magnetic_order": "antiferromagnetic"}, "notes_on_the_results": {"notes": ["HSE06 with spin–orbit coupling isn't set up here for magnets. The change that the coupling makes in r²SCAN would leave a gap of 2.63 eV, but what it does to this partly filled shell there needn't hold in HSE06."]}, "run_times": {"this_property": ["HSE06 single point with band energies, 2 runs (20 atoms, 24 k-points, bands at 4 k-points, spin-polarised): 7.5 to 15 min each on 16 vCPUs.", "PBEsol+U single point, 2 runs (20 atoms, 15 k-points, spin-polarised): 18 to 45 s each on 4 vCPUs (Intel Xeon).", "PBEsol+U single point (20 atoms, 15 k-points, spin-polarised): 52 s on 16 vCPUs (Intel Xeon).", "PBEsol+U search for the lowest filling of the orbitals (20 atoms, 15 k-points, spin-polarised, light settings): 2.9 min on 4 vCPUs (Intel Xeon).", "Together these used 6.4 vCPU-hours."]}}